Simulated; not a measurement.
{"series": "Guests making the same hops into vacancies of amorphous Ti₄₂Si₈N₅₀, in which only the guest changes", "guest": "Ga", "host": "amorphous Ti₄₂Si₈N₅₀", "what": "One Ga atom on a site of Ti, hopping into a vacancy of that site's element beside it. A real glass needn't diffuse by vacancies, which can close up, above all when it's warm.", "method": "Plane-wave PAW DFT in our DFT code, in neutral cells at the host's own lattice, with a Gaussian smearing of 0.1 eV and no vibrational terms. r²SCAN relaxed the atoms to about 0.025 eV/Å, and ran climbing-image elastic bands to 0.06, at the one k-point (¼, ¼, ¼) and without the program's default test that a top has only one unstable direction. Its energies are single points with a search for lower electronic states, on a shifted 2×2×2 mesh, with a smooth cutoff centred on 510 eV, and are extrapolated to no smearing. PBEsol and RPBE have the same structures, scaled to the host's volume in that functional, with no relaxation or search of their own, so a very low barrier can come out negative. They start from r²SCAN's state, or for a foreign guest from V to Ni afresh, with a moment on it.", "search": "The learned potential PET-MAD-S 1.6 tried 24 random vacancies, each with up to three of its nearest like atoms. 20 stayed open at both ends of a hop with a barrier, and each took its easiest such hop. r²SCAN ran 12 of them for the host's own atom, and these are among those that it confirmed. So they aren't a fair sample of all its sites, and probably favour that atom over a guest. A guest starts from that atom's band. The potential also relaxed three bowed paths for it, and r²SCAN ran the lowest that went another way, if that was about as low. Other neighbours' hops, and the vacancy's way back round the guest, weren't tried.", "definitions": "The substitution energy is that of exchanging a host atom for the guest, with both elements as reservoirs. It and the binding count from any lower state to which the host relaxed once its atom was put back (host_settled_by_eV). A vacancy's formation energy is against its own element too. The binding is positive where the guest makes the vacancy cheaper to form. The barrier is the path's top over its start. The activation over the host's own atom is the guest's barrier, less that atom's on the same hop and less the binding. An element's reference is its crystal, relaxed in each functional: orthorhombic (α) Ga; hexagonal close-packed Ti. A rate is (kT/h) exp(−barrier/kT), with that prefactor assumed, for a guest that is already at the start. It ignores the hop back, and so is no rate of diffusion. Neighbours lie within 0.45 Å of the sum of the two covalent radii. Charges and volumes are Bader's, and are null where the program warned of unstable basins at or beside the guest, and for Be, whose charges proved erratic. Moments are Hirshfeld's, and in a host that is otherwise no magnet a small one on the cell alone may be an artefact. atoms_near lists those within 3.6 Å of the guest, by their x, y and z from it in Å. band is at the one k-point, and gives each image's distance of the guest from its start in Å, and its energy in eV. Of the other bands, an unfinished one was usually stopped as too high, so its top is no saddle, and one to no well ends under 0.05 eV below its top. band's_warnings are the program's own codes. estimated_change_at_a_relaxed_volume_eV comes from the pressures and the bulk modulus, and isn't included in any value.", "lab_check": "This sort of host hasn't been checked. In metallic glasses, changes between guests in the main method's mean activation over the host's own atom missed those in measured activation energies of diffusion by 105% of their size.", "known_errors": "Sites differ, and one guest's barriers in one host scatter by a median 60% of their mean. A missed path leaves a barrier too high. Twice as many bowed paths from another seed moved 48 barriers by a mean of 0.000 eV (0.0% of their mean size). Going from the one k-point to the mesh moved 1309 barriers of voids and vacancies by a mean of 0.05 eV (5% of their mean size), and a 3×3×3 mesh then moved 16 voids' barriers by a mean of 0.02 eV (1% of their mean size). VASP's r²SCAN, on the same structures, differed from 23 barriers by a mean of 0.005 eV (0.5% of their mean size). The test of a top's order left 13 voids' barriers unchanged, 12 of them in metallic glasses. Three more, in trial cells of nitrides, gave no comparison, as the repeat found a lower start. No larger cell was tried.", "the_host": {"cells": "3 periodic cells with no surface, chosen from four or five for a low energy and no strong Bragg peak, though so small a cell can be partly ordered or demixed. Learned potentials quenched them from the melt (NEP89, under 1 GPa, at about 100 and 400 K/ps; PET-MAD-S 1.6 at about 200 K/ps), with springs to keep hot anions from pairing. The learned PET-MAD-S 1.6 annealed each briefly and kept whichever of 560 or more local disturbances, swaps of unlike atoms among them, lowered it, and r²SCAN relaxed it to about zero stress. Such a glass can still settle further, and a deposited film can be more porous, less pure or crystalline.", "atoms_in_a_cell": {"N": 60, "Si": 10, "Ti": 50}, "in_r²SCAN_without_spin": {"density_g_cm3": 4.37, "one_cell's_rough_bulk_modulus_GPa": 180, "mean_Bader_charges_e": {"N": -1.82, "Si": 1.97, "Ti": 1.79}}}, "over_the_hops": {"on_Ti_sites": {"substitution_energy_eV": {"count": 4, "mean": {"r²SCAN": 2.82, "PBEsol": 2.89, "RPBE": 2.74}, "r²SCAN's_range": [2.13, 3.65], "r²SCAN's_standard_error": 0.31, "methods'_agreement_beyond_0.05_eV": {"on_each_member's_sign": {"agree": 4, "disagree": 0}, "on_each_pair's_order": {"agree": 6, "disagree": 0}}}, "binding_to_the_vacancy_eV": {"count": 2, "mean": {"r²SCAN": 0.12, "PBEsol": 0.12, "RPBE": 0.12}, "r²SCAN's_range": [-0.08, 0.31], "r²SCAN's_standard_error": 0.19, "methods'_agreement_beyond_0.05_eV": {"on_each_member's_sign": {"agree": 2, "disagree": 0}, "on_each_pair's_order": {"agree": 1, "disagree": 0}}}, "barrier_eV": {"count": 3, "mean": {"PBEsol": 0.57, "RPBE": 0.54}, "r²SCAN's_range": [0.16], "r²SCAN's_standard_error": 0.23, "methods'_agreement_beyond_0.05_eV": {"on_each_member's_sign": {"agree": 3, "disagree": 0}, "on_each_pair's_order": {"agree": 3, "disagree": 0}}}, "activation_over_the_host's_own_atom_eV": {"count": 2, "mean": {"PBEsol": -0.39, "RPBE": -0.32}, "r²SCAN's_standard_error": 0.57, "methods'_agreement_beyond_0.05_eV": {"on_each_member's_sign": {"agree": 2, "disagree": 0}, "on_each_pair's_order": {"agree": 1, "disagree": 0}}}}}, "hops": [{"hop": 1, "cell": 1, "between_sites_of": "Ti", "barrier_eV": {"PBEsol": 0.7, "RPBE": 0.58}, "end_over_start_eV": {"r²SCAN": -0.01, "PBEsol": -0.03, "RPBE": -0.12}, "substitution_energy_eV": {"r²SCAN": 2.72, "RPBE": 2.68}, "binding_to_the_vacancy_eV": {"r²SCAN": 0.31, "PBEsol": 0.42, "RPBE": 0.32}, "activation_over_the_host's_own_atom_eV": {"PBEsol": -1.14, "RPBE": -0.98}, "barrier_of_the_host's_own_atom_eV": {"r²SCAN": 1.4, "PBEsol": 1.41, "RPBE": 1.25}, "vacancy's_formation_energy_with_no_guest_eV": {"r²SCAN": 3.11, "PBEsol": 3.57, "RPBE": 2.77}, "log10_of_the_hop's_rate_per_s": {"100 °C": {"r²SCAN": 2.1, "PBEsol": 3.5, "RPBE": 5.0, "spread": 2.9}, "400 °C": {"r²SCAN": 7.2, "PBEsol": 7.9, "RPBE": 8.8, "spread": 1.6}}, "in_r²SCAN": {"with_no_vacancy": {"distance_from_the_site_Å": 0.2, "neighbours": {"N": {"count": 4, "shortest_Å": 1.92, "mean_Å": 1.97}, "Ti": {"count": 5, "shortest_Å": 2.75, "mean_Å": 2.95}}, "charge_e": 1.61, "volume_Å³": 8.8, "moment_μB": 0.0}, "at_the_start": {"neighbours": {"N": {"count": 4, "shortest_Å": 1.92, "mean_Å": 1.96}, "Ti": {"count": 6, "shortest_Å": 2.95, "mean_Å": 3.05}}, "charge_e": 1.63, "volume_Å³": 9.0, "moment_μB": 0.0, "cell's_moment_μB": 0.5, "atoms_near": "N -1.22 -1.21 0.85; N 1.77 -0.79 0.01; N -0.82 0.23 -1.78; N 0.29 1.60 1.18; N 1.59 2.00 -1.34; Ti -1.12 0.00 2.73; Si 1.47 2.56 0.29; Ti 2.53 0.30 -1.54; Ti -2.96 -0.58 0.19; Ti 1.46 -2.50 -1.01; Si -1.21 2.53 1.34; Ti -0.05 1.87 -2.54; Ti -1.23 -2.90 -0.33; N -1.57 2.82 -0.29; N 1.65 -1.16 -2.61; N -2.49 1.36 1.68; Ti -0.27 -1.18 -3.14; Ti 3.26 -0.31 1.15"}, "at_the_top": {"neighbours": {"N": {"count": 3, "shortest_Å": 1.84, "mean_Å": 1.94}, "Ti": {"count": 4, "shortest_Å": 2.54, "mean_Å": 2.89}}, "charge_e": 1.45, "volume_Å³": 10.3, "moment_μB": 0.0, "cell's_moment_μB": 0.5, "atoms_near": "N 1.38 -0.49 -1.11; N -1.70 -0.82 -0.31; N -0.17 2.06 0.11; Ti -1.83 0.56 1.67; N 1.84 -0.28 1.79; N -0.86 -1.24 2.12; Ti 2.87 0.15 0.02; Ti 1.10 1.93 1.98; Ti 0.93 -2.10 -2.20; N -0.66 1.72 2.63; Si 0.99 2.97 -0.81; Ti 1.95 0.70 -2.64; Ti -1.74 -2.53 -1.42; Si -1.68 2.96 0.15; N -3.00 1.84 0.47; Ti -3.39 -0.21 -1.05"}, "moving_most_across_the_top": "the guest", "at_the_end": {"neighbours": {"N": {"count": 4, "shortest_Å": 1.98, "mean_Å": 2.06}, "Si": {"count": 1, "shortest_Å": 2.63, "mean_Å": 2.63}, "Ti": {"count": 8, "shortest_Å": 2.79, "mean_Å": 2.98}}, "charge_e": 1.25, "volume_Å³": 10.3, "moment_μB": 0.0}, "jump_Å": 2.38, "neighbours_left_behind": 5, "other_atoms_that_moved_over_1_Å": [], "band": [[0.0, 0.0], [0.1, 0.07], [0.8, 0.71], [1.3, 0.81], [1.9, 0.58], [2.3, 0.02], [2.4, -0.02]], "moved_with_spin": false, "rise_in_the_cell's_pressure_from_start_to_top_GPa": 0.6, "estimated_change_at_a_relaxed_volume_eV": {"barrier": 0.01}}}, {"hop": 2, "cell": 1, "between_sites_of": "Ti", "no_barrier": "The guest hardly rests at its start, as its path rises by under 0.05 eV, on the band or in the single points.", "no_binding": "The pair falls from its start with hardly any barrier, so that is no resting place.", "substitution_energy_eV": {"r²SCAN": 2.79, "PBEsol": 2.95, "RPBE": 2.82}, "barrier_of_the_host's_own_atom_eV": {"r²SCAN": 1.17, "PBEsol": 1.16, "RPBE": 1.02}, "in_r²SCAN": {"with_no_vacancy": {"distance_from_the_site_Å": 0.2, "neighbours": {"N": {"count": 4, "shortest_Å": 1.83, "mean_Å": 1.92}, "Ti": {"count": 6, "shortest_Å": 2.56, "mean_Å": 2.86}}, "charge_e": 1.6, "volume_Å³": 8.2, "moment_μB": 0.0}, "at_the_start": {"neighbours": {"N": {"count": 4, "shortest_Å": 1.83, "mean_Å": 1.9}, "Ti": {"count": 5, "shortest_Å": 2.59, "mean_Å": 2.91}}, "charge_e": 1.62, "volume_Å³": 8.7, "moment_μB": 0.0, "cell's_moment_μB": 0.2, "atoms_near": "N -0.07 0.96 -1.55; N -1.31 0.92 1.00; N -0.03 -1.90 -0.03; N 1.69 0.48 0.92; Ti 1.59 -1.46 1.42; Ti -1.04 2.51 -0.64; Ti -1.61 -2.21 -1.11; Si 2.92 0.37 -0.34; N 0.00 -1.48 2.58; Ti -1.61 -0.38 2.54; Ti -1.75 0.37 -2.59; N 0.59 3.11 0.57; Ti -0.54 2.42 2.13; N -0.96 -1.52 -2.92; N -2.74 1.66 -1.33; Ti -3.27 1.28 0.59; Ti 0.74 1.56 -3.13"}}}, {"hop": 3, "cell": 2, "between_sites_of": "Ti", "no_binding": "The guest's places with and without the vacancy are 1.5 Å apart, so the difference between two sites might count as binding.", "doubts": ["At the start, the guest lies over 1 Å from its place in the hop of the host's own atom."], "barrier_eV": {"r²SCAN": 0.16, "PBEsol": 0.14, "RPBE": 0.09}, "end_over_start_eV": {"PBEsol": -0.25, "RPBE": -0.26}, "substitution_energy_eV": {"r²SCAN": 3.65, "PBEsol": 3.64, "RPBE": 3.5}, "barrier_of_the_host's_own_atom_eV": {"r²SCAN": 0.87, "PBEsol": 0.89, "RPBE": 0.82}, "vacancy's_formation_energy_with_no_guest_eV": {"r²SCAN": 3.94, "PBEsol": 4.28, "RPBE": 3.41}, "log10_of_the_hop's_rate_per_s": {"100 °C": {"r²SCAN": 10.7, "PBEsol": 11.0, "RPBE": 11.6, "spread": 0.9}, "400 °C": {"r²SCAN": 11.9, "PBEsol": 12.1, "RPBE": 12.4, "spread": 0.5}}, "in_r²SCAN": {"with_no_vacancy": {"distance_from_the_site_Å": 0.2, "neighbours": {"N": {"count": 4, "shortest_Å": 1.95, "mean_Å": 2.0}, "Ti": {"count": 7, "mean_Å": 2.97}}, "charge_e": 1.63, "volume_Å³": 8.8, "moment_μB": 0.0}, "at_the_start": {"neighbours": {"N": {"count": 4, "shortest_Å": 1.84, "mean_Å": 1.96}, "Ti": {"count": 4, "shortest_Å": 2.73, "mean_Å": 2.95}}, "charge_e": 1.65, "volume_Å³": 10.1, "moment_μB": 0.0, "cell's_moment_μB": 0.7, "atoms_near": "N 0.67 0.72 1.56; N 0.69 -0.20 -1.80; N -0.68 -1.88 0.30; N -1.82 0.60 -0.73; Ti -2.38 -1.21 -0.57; Ti -0.94 0.12 -2.73; Ti 2.35 1.47 1.39; Ti 0.28 -2.54 -1.77; N 3.15 0.54 -0.21; Si -1.54 -2.09 1.87; N -0.87 2.88 1.48; Ti 2.60 -0.63 -2.03; Ti -0.66 1.54 2.91; N -1.65 -1.70 -2.42; N 2.19 -2.41 -1.05; N 1.94 3.01 0.13"}, "at_the_top": {"neighbours": {"N": {"count": 3, "shortest_Å": 1.82, "mean_Å": 1.89}, "Ti": {"count": 5, "shortest_Å": 2.97, "mean_Å": 3.06}}, "charge_e": 1.65, "volume_Å³": 10.2, "moment_μB": 0.0, "cell's_moment_μB": 0.6}, "moving_most_across_the_top": "the guest", "at_the_end": {"neighbours": {"N": {"count": 4, "shortest_Å": 1.89, "mean_Å": 2.0}, "Ti": {"count": 4, "shortest_Å": 2.93, "mean_Å": 3.0}}, "charge_e": 1.69, "volume_Å³": 9.1, "moment_μB": 0.0, "cell's_moment_μB": 0.5}, "jump_Å": 1.38, "neighbours_left_behind": 3, "other_atoms_that_moved_over_1_Å": [], "band": [[0.0, 0.0], [0.1, 0.02], [0.3, 0.08], [0.5, 0.16], [0.6, 0.18], [0.8, 0.14], [1.0, 0.02], [1.3, -0.16], [1.4, -0.2]], "moved_with_spin": false, "estimated_change_at_a_relaxed_volume_eV": {"barrier": 0.0}}}, {"hop": 4, "cell": 3, "between_sites_of": "Ti", "doubts": ["Some of these results are doubtful; see the notes after them."], "barrier_eV": {"PBEsol": 0.87, "RPBE": 0.94}, "end_over_start_eV": {"r²SCAN": -0.67, "PBEsol": -0.82, "RPBE": -0.56}, "substitution_energy_eV": {"r²SCAN": 2.13, "PBEsol": 2.18, "RPBE": 1.96}, "binding_to_the_vacancy_eV": {"r²SCAN": -0.08, "PBEsol": -0.17, "RPBE": -0.07}, "activation_over_the_host's_own_atom_eV": {"PBEsol": 0.35}, "barrier_of_the_host's_own_atom_eV": {"r²SCAN": 0.74, "PBEsol": 0.69, "RPBE": 0.67}, "vacancy's_formation_energy_with_no_guest_eV": {"r²SCAN": 3.92, "PBEsol": 4.15, "RPBE": 3.42}, "log10_of_the_hop's_rate_per_s": {"100 °C": {"r²SCAN": 0.8, "PBEsol": 1.1, "RPBE": 0.2, "spread": 0.9}, "400 °C": {"r²SCAN": 6.4, "PBEsol": 6.6, "RPBE": 6.1, "spread": 0.5}}, "in_r²SCAN": {"with_no_vacancy": {"distance_from_the_site_Å": 0.8, "neighbours": {"N": {"count": 2, "shortest_Å": 1.95, "mean_Å": 1.97}, "Si": {"count": 1, "shortest_Å": 2.5, "mean_Å": 2.5}, "Ti": {"count": 2, "shortest_Å": 2.91, "mean_Å": 3.03}}, "charge_e": 0.78, "volume_Å³": 14.8, "moment_μB": 0.0}, "at_the_start": {"neighbours": {"N": {"count": 2, "shortest_Å": 1.87, "mean_Å": 1.91}, "Si": {"count": 1, "shortest_Å": 2.49, "mean_Å": 2.49}, "Ti": {"count": 2, "shortest_Å": 3.09, "mean_Å": 3.15}}, "charge_e": 0.99, "volume_Å³": 14.1, "moment_μB": 0.0, "atoms_near": "N 0.78 -1.60 0.59; N -1.77 -0.63 -0.53; Si -0.35 2.22 -1.08; N 1.70 1.92 1.44; Si -2.54 -1.44 0.73; Ti -1.14 -1.75 -2.27; Si 0.62 0.24 -3.03; N 3.09 -0.26 -0.46; N -0.27 0.83 3.05; Si 0.61 -3.13 -0.16; Ti -0.15 2.44 2.09; N -1.18 0.08 -3.13; Ti -2.89 0.48 -1.85; Ti 2.79 -1.83 0.92; N -2.09 2.33 -1.57; N -2.47 -0.92 2.36; N -0.31 3.54 0.18"}, "at_the_top": {"neighbours": {"N": {"count": 3, "shortest_Å": 1.82, "mean_Å": 1.9}, "Si": {"count": 1, "shortest_Å": 2.76, "mean_Å": 2.76}, "Ti": {"count": 2, "shortest_Å": 2.84, "mean_Å": 2.9}}, "charge_e": 1.58, "volume_Å³": 11.7, "moment_μB": 0.0, "atoms_near": "N 1.00 -1.22 -0.90; N -0.04 1.21 1.43; N -1.87 -0.48 0.52; Si -2.37 -0.96 -1.03; N -1.61 -0.16 -2.30; Ti -2.06 1.28 1.48; Ti -0.03 2.93 0.40; N 1.87 2.35 -0.19; N -0.41 -1.69 2.77; Si 0.79 -2.67 -1.78; Si -0.29 2.40 -2.29; Ti 3.01 -1.36 -0.68; Ti -2.27 -1.92 1.98; N -2.20 2.83 0.18"}, "moving_most_across_the_top": "the guest", "at_the_end": {"neighbours": {"N": {"count": 4, "shortest_Å": 1.89, "mean_Å": 1.95}, "Ti": {"count": 2, "shortest_Å": 2.93, "mean_Å": 2.95}}, "charge_e": 1.67, "volume_Å³": 10.6, "moment_μB": 0.0}, "jump_Å": 2.85, "neighbours_left_behind": 4, "other_atoms_that_moved_over_1_Å": [], "band": [[0.0, 0.0], [0.4, 0.06], [0.9, 0.4], [1.3, 0.75], [1.7, 0.9], [2.3, 0.61], [2.6, 0.1], [2.8, -0.05], [2.8], [2.8, -0.72], [2.9, -0.72]], "moved_with_spin": false, "rise_in_the_cell's_pressure_from_start_to_top_GPa": -0.09, "estimated_change_at_a_relaxed_volume_eV": {"barrier": 0.0}}, "notes_on_the_results": {"doubts": ["For the host's own atom: The motion across the top is chiefly that of other atoms, so the barrier of the hopping atom's own step may differ."]}}], "run_times": ["r²SCAN relaxations and elastic bands in our DFT code, for a hop into a vacancy, 4 runs (119 atoms): 31 to 42 s each on one H200.", "searches for lower electronic states, and single points in r²SCAN, PBEsol and RPBE, in our DFT code, 6 runs (119 to 120 atoms): 40 to 140 s each on one H200.", "a search for paths on the learned potential PET-MAD-S 1.6, 4 runs (119 atoms): 562 to 741 s each on 4 vCPUs (AMD EPYC, Intel Xeon).", "r²SCAN relaxations and elastic bands in our DFT code, for a hop into a vacancy, 4 runs (119 atoms): 28 to 46 s each on one H100.", "searches for lower electronic states, and single points in r²SCAN, PBEsol and RPBE, in our DFT code, 9 runs (119 to 120 atoms): 34 to 137 s each on one H100.", "r²SCAN relaxations in our DFT code, of a guest on the host's site, 4 runs (120 atoms): 151 to 220 s each on 8 vCPUs (AMD EPYC 9755).", "r²SCAN relaxation of an element's crystal in our DFT code, 2 runs (2 to 4 atoms): 12 to 23 s each on 8 vCPUs (AMD EPYC).", "PBEsol relaxation of an element's crystal in our DFT code, 2 runs (2 to 4 atoms): 8 to 18 s each on 8 vCPUs (AMD EPYC).", "RPBE relaxation of an element's crystal in our DFT code, 2 runs (2 to 4 atoms): 8 to 18 s each on 8 vCPUs (AMD EPYC)."]}